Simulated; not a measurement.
{"formula": "K2LiCoF6", "space_group": "Immm", "property": "band gap", "method": {"name": "HSE06, without phonons or spin–orbit coupling", "program": "dft", "known_error": "In our tests on 44 magnetic insulators of 3d metals, HSE06 missed the measured gap, mostly an edge of absorption, by 0.7 eV on average, and was usually too wide."}, "notes": ["Whether the gap is direct is judged in the zone of the magnetic cell, which is twice as large as the crystal's primitive cell and folds its bands.", "Excitations within a partly filled d shell can absorb light far below this gap.", "The remaining notes are on the crystal's structure and ground state.", "r²SCAN+U can choose the wrong magnetic order, or give one to a crystal that really has none.", "With a U, an order of the d orbitals can distort a crystal far more than it really does."], "structure": {"cell": {"a": 5.573, "b": 5.639, "c": 7.98}, "sites": [["K", "4i", 0, 0, 0.2506], ["Li", "2b", 0, 0.5, 0.5], ["Co", "2d", 0.5, 0, 0.5], ["F", "4j", 0.5, 0, 0.256], ["F", "8n", 0.2389, 0.2575, 0]], "relaxed_in": "r²SCAN+U (U = 2.3 eV on Co)", "starting_structure": "a calculated one from the Materials Project"}, "values": {"band_gap_eV": 4.03, "gap_type": "indirect, but nearly direct", "least_direct_gap_eV": 4.05, "sizes_of_the_largest_moments_within_atomic_spheres_μB": {"Co": 3.21, "F": 0.11}}, "ground_state": {"method": "r²SCAN+U", "program": "dft", "energy_above_hull_meV_per_atom": 0, "band_gap_eV": 2.42, "magnetic_order": "antiferromagnetic"}, "notes_on_the_results": {"notes": ["The remaining notes are on the crystal's structure and ground state.", "The crystal's structure is within 0.1 Å of space group Fm-3m.", "The crystal's relaxation began in space group Fm-3m with 10 atoms in the primitive cell, and didn't keep that symmetry."]}, "run_times": {"this_property": ["HSE06 single point with band energies (20 atoms, 36 k-points, bands at 7 k-points, spin-polarised): 40 s on 16 vCPUs (Intel Xeon)."]}}